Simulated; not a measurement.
{"property": "segregation of a dopant, solute or vacancy to a planar fault", "host": "Hf", "host_structure": "hcp", "fault": "I2 stacking fault on (0 0 0 1)", "guest": "Te on a site of Hf", "series": ["Guests on sites of Hf at the I2 stacking fault on (0 0 0 1) in hcp Hf"], "definition": "A segregation energy is that of the cell with the guest at a site, less that with it at the reference, 11.4 Å from the fault's middle. A negative one means that the fault binds the guest.", "method": "r²SCAN, with plane waves and PAW, in a fixed periodic cell of 120 sites, in which the faults lie 25 Å apart and the guest 11.1 Å from its images. The learned potential PET-MAD, which knows no charge, relaxed 12 starts, with the guest or its neighbours pushed off each site. r²SCAN relaxed every atom, from each ideal site, keeping each start's symmetry. The plane waves faded out smoothly about a cutoff of 330 eV, with Gaussian smearing of 0.2 eV, and energies are taken to zero width. It was relaxed on 3×3×1 k-points, and its energy is on 6×6×2. The DFT code's search for lower electronic states ran on each final structure, on the coarser mesh, and included magnetic ones. PBEsol and RPBE repeated the main sites as single points on r²SCAN's structures, at 300 and 300 eV. The structures were scaled by 0.989 for PBEsol and 1.012 for RPBE, which brings the pure host to that functional's own volume. There is no spin–orbit coupling, and no vibration or temperature. Neighbours are listed out to 3.81 Å, or to 1.22 times the nearest one's distance if that is more.", "known_errors": "No segregation energy has been checked directly. The changes that they imply in an intrinsic fault's energy missed their check against four measured alloys of Cu and Ag, with 5 to 10% of solute: all fell, as measured, but the median error was 75% (8 mJ/m²), and the three of Cu fell too far. Wider or longer cells, or denser k-meshes, moved the energies of ten substitutional solutes in nonmagnetic elemental metals by 0.005 eV (5%) on average, and at most by 0.02. Larger cells weren't tried in compounds. A search with three times the starts and no symmetry changed one of 13 cases drawn at random, none of them an interstitial, by over 0.01 eV. That was Ni in TiN, by 0.06, which can leave its site in several directions. A metal's expansion is an estimate, corrected by the finer mesh's stress and a guessed stiffness, and can differ by 0.05 Å from its relaxed structure's.", "segregation_energy_on_the_site_nearest_the_fault's_middle_eV": {"r2SCAN": -0.622, "PBEsol": -0.575, "RPBE": -0.555}, "agreement": "The methods agree on the sign. They span 0.067, or 11% of their mean size.", "sites": [{"height_ang": -1.28, "segregation_energy_eV": {"r2SCAN": -0.622, "PBEsol": -0.575, "RPBE": -0.555}, "r2SCAN": {"without_the_guest": {"stacking": "cubic", "neighbours_ang": "3 Hf at 3.144, 3 Hf at 3.160, 6 Hf at 3.199"}, "neighbours_ang": "3 Hf at 3.140, 3 Hf at 3.186, 6 Hf at 3.198", "move_off_the_site_ang": 0.05, "segregation_on_the_coarser_mesh_eV": -0.611}}, {"height_ang": -3.83, "segregation_energy_eV": {"r2SCAN": -0.35, "PBEsol": -0.279, "RPBE": -0.291}, "r2SCAN": {"without_the_guest": {"stacking": "hexagonal", "neighbours_ang": "3 Hf at 3.137, 3 Hf at 3.144, 6 Hf at 3.199"}, "neighbours_ang": "3 Hf at 3.122, 3 Hf at 3.178, 6 Hf at 3.213", "move_off_the_site_ang": 0.05, "segregation_on_the_coarser_mesh_eV": -0.338}}, {"height_ang": -8.88, "segregation_energy_eV": {"r2SCAN": 0.019}, "r2SCAN": {"without_the_guest": {"stacking": "hexagonal", "neighbours_ang": "3 Hf at 3.123, 3 Hf at 3.130, 6 Hf at 3.199"}, "neighbours_ang": "6 Hf at 3.140, 6 Hf at 3.190", "move_off_the_site_ang": 0.0, "segregation_on_the_coarser_mesh_eV": 0.013}}, {"height_ang": -11.41, "role": "the reference", "stands_at_eV": 0.0, "r2SCAN": {"without_the_guest": {"stacking": "hexagonal", "neighbours_ang": "3 Hf at 3.125, 3 Hf at 3.130, 6 Hf at 3.199"}, "neighbours_ang": "6 Hf at 3.140, 6 Hf at 3.188", "move_off_the_site_ang": 0.0}}], "change_in_the_fault's_energy_for_each_percent_of_those_sites_mJ_per_m2": {"about": "It's an estimate for dilute guests spread at random, with no segregation. One part sums the energies on the 4 atomic planes of Hf nearest the fault, and is uncertain by about 1.4, from the reference alone. The other is from the fault's own stress, as each per cent changes the lattice by −0.037%, taken as alike along all axes.", "r2SCAN": -35.5, "its_parts": {"from_the_sites": -35.1, "from_the_lattice": -0.4}}, "relaxation_volume_at_the_reference_from_the_cell's_pressure_r2SCAN_ang3": -2.5, "clean_fault_r2SCAN": {"energy_mJ_per_m2": 346, "expansion_along_the_normal_ang": 0.1, "volume_for_each_site_ang3": 22.45}, "perfect_crystal_r2SCAN": {"space_group": "P6_3/mmc (194)", "unstrained_cell_to_which_the_indices_refer": {"a_ang": 3.198, "b_ang": 3.198, "c_ang": 5.047, "alpha": 90.0, "beta": 90.0, "gamma": 120.0}, "bulk_modulus_at_fixed_shape_and_sites_GPa": 110}, "structures_r2SCAN": {"about": "The atoms are those nearest the guest, in Å from it, with z along the fault's normal.", "cell_ang": [[9.596, -5.54, 0.0], [0.0, 11.08, 0.0], [-1.599, -0.923, 25.337]], "at_a_height_of_-1.28_ang": ["Te 0.000 0.000 0.000", "Hf 0.001 -1.854 2.533", "Hf -1.605 0.928 2.533", "Hf 1.608 0.928 2.533", "Hf 1.591 -0.920 -2.603", "Hf -0.001 1.838 -2.603", "Hf -1.592 -0.919 -2.603", "Hf 1.602 2.766 -0.052", "Hf 3.196 0.005 -0.052", "Hf -1.594 -2.772 -0.053", "Hf -3.197 0.006 -0.053", "Hf 1.593 -2.775 -0.054", "Hf -1.607 2.767 -0.054", "Hf -3.246 -1.874 2.550", "Hf 3.249 -1.873 2.550", "Hf 0.002 3.751 2.550", "Hf 3.231 1.866 -2.619", "Hf 0.000 -3.730 -2.618", "Hf -3.230 1.865 -2.618", "Hf 0.000 0.000 -5.097", "Hf -1.598 -0.923 5.046", "Hf 1.597 -0.923 5.046", "Hf -0.001 1.845 5.046", "Hf -1.604 -4.591 2.515", "Hf -4.778 0.907 2.515", "Hf 1.607 -4.591 2.515", "Hf -3.173 3.687 2.515", "Hf 4.784 -0.912 -2.593", "Hf 1.602 4.599 -2.593", "Hf 3.182 -3.688 -2.594"], "at_the_reference": ["Te 0.000 0.000 0.000", "Hf -1.593 -0.920 -2.543", "Hf 1.595 -0.919 -2.543", "Hf 0.001 1.841 -2.543", "Hf 1.596 -0.921 2.543", "Hf 0.000 1.843 2.543", "Hf -1.595 -0.921 2.545", "Hf 1.624 2.743 -0.003", "Hf 3.188 0.035 -0.003", "Hf -1.564 -2.778 -0.003", "Hf -3.188 0.035 -0.003", "Hf 1.564 -2.779 -0.004", "Hf -1.625 2.744 -0.004", "Hf 0.000 -3.736 -2.543", "Hf -3.235 1.868 -2.543", "Hf 0.000 -3.737 2.543", "Hf -3.236 1.869 2.543", "Hf 3.238 1.869 2.544", "Hf 3.238 1.870 -2.543", "Hf 0.000 0.000 5.024", "Hf -0.001 -0.001 -5.034", "Hf -4.769 -0.902 2.521", "Hf -3.166 -3.679 2.521", "Hf 3.167 -3.679 2.522", "Hf 3.166 -3.679 -2.522", "Hf 4.770 -0.902 -2.521", "Hf -1.602 4.582 2.522", "Hf -1.603 4.581 -2.522", "Hf 1.604 4.581 -2.521", "Hf -0.001 5.515 -0.005"]}, "run_times": ["r²SCAN relaxation of the perfect crystal, in the DFT code (2 atoms): 20 s on 8 vCPUs (AMD EPYC).", "r²SCAN relaxation of a fault, with single points of it and of the perfect crystal, in the DFT code (10 atoms): 717 s on 16 vCPUs (Intel Xeon).", "a search of a guest's sites and forms on the learned potential PET-MAD (120 atoms): 34 s on 16 vCPUs (AMD EPYC).", "r²SCAN runs of the wide cell without a guest, in the DFT code, 2 runs (120 atoms): 502 to 1,050 s each on 16 vCPUs (Intel Xeon).", "r²SCAN relaxation and single point of a guest at one site, in the DFT code, 4 runs (120 atoms): 2,489 to 3,995 s each on 16 vCPUs (AMD EPYC, Intel Xeon, Intel Xeon 6975P-C).", "PBEsol search for the perfect crystal's volume, in the DFT code (2 atoms): 12 s on 8 vCPUs (Intel Xeon).", "PBEsol single points on r²SCAN's structures, in the DFT code, 3 runs (120 atoms): 1,441 to 2,068 s each on 16 vCPUs (AMD EPYC 9755, Intel Xeon).", "RPBE search for the perfect crystal's volume, in the DFT code (2 atoms): 15 s on 8 vCPUs (Intel Xeon).", "RPBE single points on r²SCAN's structures, in the DFT code, 3 runs (120 atoms): 1,198 to 1,283 s each on 16 vCPUs (AMD EPYC, Intel Xeon 6975P-C)."]}